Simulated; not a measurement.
{"formula": "SrNiIO6", "space_group": "C2", "property": "magnetic ground state among collinear orders", "method": {"name": "r²SCAN", "program": "dft", "known_error": "On insulators without a U in our tests, it told rightly whether a magnet has a net moment or is an antiferromagnet in 124 of 135, missed measured ordered moments by 0.4 μB on average, and gave an order to 9 of 22 that really have none. Its competing phases and elements may have used any of our builds. Put on one zero, their energies agreed within 0.13 meV per atom in nine of ten, but about one magnetic run in fifty ended in another state."}, "notes": ["The moments are spins alone, and a site's is that within a sphere whose radius is about 0.4 of its atom's shortest bond.", "A label such as O2 counts that element's sites, in the structure's order.", "The values with spin–orbit coupling rest on a further run, with no atom moved and the spins started along c. All the others leave it out."], "caution": "Some of these results are doubtful; see the notes after them.", "values": {"magnetic_order": "ferromagnetic", "kind_of_order_is_decided_in_this_method": false, "net_moment_μB_per_formula_unit": 1.0, "magnetisation_T": 0.096, "site_moments_μB": {"Ni": 0.86, "O2": 0.08}, "with_spin_orbit": {"sizes_of_spin_moments_μB": {"Ni": 0.86}, "net_spin_moment_μB_per_formula_unit": 1.0}, "without_it_on_the_same_k_points": {"sizes_of_spin_moments_μB": {"Ni": 0.86}, "net_spin_moment_μB_per_formula_unit": 1.0}, "list_of_orders": [{"order": "parallel spins", "energy_meV_per_magnetic_atom": 0}, {"order": "spins opposed in none of the Ni–Ni pairs at 5.03 Å and all at 5.42 Å", "energy_meV_per_magnetic_atom": 0.0}, {"order": "spins opposed in half of the Ni–Ni pairs at 5.03 Å and none at 5.42 Å", "energy_meV_per_magnetic_atom": 1.3}, {"order": "spins opposed in half of the Ni–Ni pairs at 5.03 Å and all at 5.42 Å", "energy_meV_per_magnetic_atom": 1.4}, {"order": "spins opposed in all of the Ni–Ni pairs at 5.03 Å and none at 5.42 Å", "energy_meV_per_magnetic_atom": 2.4}]}, "structure": {"cell": {"a": 5.161, "b": 8.637, "c": 5.422, "beta": 91.46}, "sites": [["Sr", "2a", 0, 0, 0], ["Ni", "2b", 0, 0.6724, 0.5], ["I", "2b", 0, 0.3371, 0.5], ["O", "4c", 0.1216, 0.5077, 0.6946], ["O", "4c", 0.1726, 0.2009, 0.7109], ["O", "4c", 0.1935, 0.8225, 0.6864]], "relaxed_in": "r²SCAN", "starting_structure": "a calculated one from the Alexandria database"}, "ground_state": {"method": "r²SCAN", "program": "dft", "energy_above_hull_meV_per_atom": 0}, "notes_on_the_results": {"notes": ["By their coarse meshes of k-points, the list's energies can be several meV off.", "The magnetic order is undecided, since the lowest states are too close to rank with confidence. One of them has opposed spins and no net moment, and the values are for another.", "This is the lowest state found from seven collinear starts. The list's distances and energies, per Ni, are from rougher runs with fewer k-points, on the structure relaxed from parallel spins. With the full k-points, and relaxed only where that promised a gain, the best other state lies within 0.1 meV per Ni of it. The gap depends on the order: in r²SCAN and on the same k-points, another state, with opposed spins and no net moment, has a gap that is 0.06 eV wider. In the rougher runs, an opposed order at +2.4 meV per Ni has a gap in r²SCAN that is 0.24 eV wider than parallel spins'. The list leaves out further states, from +2.4 up.", "Without a U, the gap in r²SCAN of a compound with moments on an open d shell can be several times too narrow."]}}